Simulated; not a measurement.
{"material": "amorphous SiO₂/largely crystalline HfO₂ with an oxide layer of 75% Na and 25% Li", "family": "dipole layers between amorphous silica and largely crystalline hafnia", "design": {"dopant": "Li", "codopant": "Na", "share": 75}, "added_cations_1e14_per_cm2": {"Li": 1.81, "Na": 5.44}, "method": "Learned potentials made this structure. NEP89 quenched the two films, and PET-MAD relaxed them, and then, with every mass set to 25 u, melted the middle of the stack at 5000 K, held it at 3200 K for 4.5 ps, cooled it to 1400 K in 9 ps and then to 100 K, and relaxed it. r²SCAN at 500 eV (PAW, Γ point, dipole correction) then relaxed it for up to 12 steps, towards 0.12 eV/Å. Atoms tagged 0 stayed where the potentials put them, and those tagged 2 moved as one body. The undoped stacks' and crystalline oxides' values were calculated beforehand in the DFT code, with the same PAW files. A threshold shift is the vacuum step of a blank, which is the same stack with a layer of HfO₂, less this stack's.", "check_against_measurements": "This method missed its check: for six elements, differences between mean shifts were 0.32 V off, where 0.25 was allowed and predicting no change gives 0.44. That supports a large change's direction, and not its size. The other quantities are unchecked. No measured shift was compared for Li. No measured shift was compared for Na.", "limits": "There is no silicon channel, gate metal or fixed charge, and the layer was put at the interface by hand. The potentials have no explicit long-range electrostatics. PET-MAD's energies favour large dipoles more than r²SCAN's do, so it probably exaggerates differences between layers. The slab's free faces can set its gap. The melt's height is fixed by an assumed volume for each oxide, which the added thickness mostly repeats.", "note": "This is one small glass. Its step scatters from glass to glass by 0.6 to 1.2 V, depending on the layer, so only the mean of many is a prediction. A state's shares are as the DFT code divides it among the atoms, and another division would give other shares.", "zero_of_the_shifts": "The blank only adds HfO₂ to HfO₂, which should shift nothing, yet its vacuum step lies 0.26 ± 0.05 V from that of the stack with no layer, for an unknown cause. So the zero of these shifts is unsure by about that much, and those from the blank were mostly more negative than the measured ones.", "threshold_shift_of_all_cells_V": {"mean": -1.454, "standard_error": 0.088, "cells": 125, "mean_from_the_stack_with_no_layer": -1.189}, "r2SCAN": {"vacuum_step_hafnia_less_silica_eV": 0.672, "slab_gap_eV": 3.257, "highest_filled_state_shares": {"Si": 0.0, "O": 0.96, "Hf": 0.03, "Na": 0.0, "Li": 0.01}, "lowest_empty_state_shares": {"Si": 0.21, "O": 0.67, "Hf": 0.0, "Na": 0.07, "Li": 0.04}, "threshold_shift_V": -2.604, "largest_force_left_eV_per_angstrom": 0.086, "dopants": {"Li": {"effective_coordination_number": 2.96, "oxygen_bond_angstrom": 1.933, "share_of_its_oxygens_on_Si": 0.33, "share_of_its_oxygens_on_Hf": 0.67}, "Na": {"effective_coordination_number": 4.18, "oxygen_bond_angstrom": 2.402, "share_of_its_oxygens_on_Si": 0.83, "share_of_its_oxygens_on_Hf": 0.52}}, "Si_O_Si_bridges": 41, "oxygens_on_one_Si": 14, "O_O_bonds": 0}, "structure_from_the_learned_potentials": {"cell_angstrom": [10.5, 10.5, 28.0], "elements": "Si O O O O Si Si O O O Si O Si O O Si Si O Si Si O O O O O O O Si O O Si O O O O O O O Si O Si Si O O Si O Si O O O O Si O O O O Si O O O Si O O Si O O Si O O Si Si Si O Hf Hf O O O O O O O O Hf O Hf O O O O O Hf O Hf O Hf O O O O O Hf Hf O O Hf Hf O O O O O Hf Hf O O O O Hf Hf O O O O Hf Hf O O O O Hf Hf O O Hf Hf O Hf Hf O O O Hf O Na Na Na Na O O Li O Na Na Li O", "tags": "000001011011011100101010101100101100001101100101011011011110000110100100221222121111112221212121122121112212111222111122122112111222222112212211111111111111", "positions_angstrom": [[2.89, 8.423, 5.808], [7.888, 6.806, 6.156], [8.286, 2.009, 7.134], [9.665, 8.575, 5.66], [4.387, 8.602, 5.232], [8.945, 1.315, 12.643], [6.776, 9.222, 8.689], [4.19, 3.399, 9.884], [1.463, 5.006, 14.733], [8.072, 8.752, 7.825], [0.471, 7.477, 10.968], [2.371, 7.43, 15.094], [1.938, 3.24, 6.875], [7.233, 0.019, 9.571], [5.958, 3.347, 14.566], [9.16, 5.172, 9.9], [1.843, 8.073, 8.349], [3.144, 2.26, 6.395], [0.411, 0.727, 15.213], [1.388, 6.0, 6.349], [6.133, 1.983, 10.639], [4.971, 0.527, 5.642], [1.473, 7.043, 12.178], [1.742, 9.541, 5.45], [7.805, 5.394, 10.705], [8.966, 5.626, 8.344], [10.408, 6.058, 10.404], [7.532, 3.05, 14.62], [0.643, 9.047, 7.808], [0.4, 2.81, 6.57], [0.02, 2.298, 10.064], [2.182, 4.626, 6.112], [4.016, 7.577, 11.497], [8.609, 4.153, 15.039], [7.006, 9.18, 5.397], [5.868, 2.868, 6.087], [1.496, 6.551, 7.881], [10.315, 5.756, 6.052], [2.912, 6.396, 11.75], [6.492, 8.018, 9.675], [8.16, 8.385, 6.231], [6.558, 0.421, 11.013], [7.698, 0.299, 12.187], [10.125, 0.452, 6.18], [8.85, 5.644, 6.72], [9.642, 3.607, 9.79], [0.329, 9.528, 6.27], [1.629, 8.126, 9.928], [4.987, 1.571, 8.146], [9.825, 1.437, 11.256], [3.326, 5.554, 13.046], [9.874, 1.693, 7.152], [1.518, 2.735, 10.654], [5.321, 9.984, 11.412], [2.157, 7.042, 5.372], [5.002, 8.735, 13.787], [4.328, 9.002, 12.326], [2.678, 5.29, 10.534], [9.83, 8.465, 11.387], [5.635, 9.435, 7.562], [4.702, 1.822, 6.554], [6.578, 3.609, 8.448], [3.113, 8.473, 7.425], [2.805, 5.929, 14.59], [0.071, 8.315, 17.206], [1.97, 3.516, 8.46], [2.593, 3.782, 9.928], [10.328, 1.296, 8.636], [8.047, 4.34, 6.256], [5.487, 2.632, 9.275], [7.188, 3.207, 6.978], [5.518, 9.542, 5.949], [3.504, 2.081, 20.94], [0.003, 0.611, 22.333], [8.666, 1.962, 17.513], [6.999, 2.08, 20.945], [5.248, 4.568, 22.71], [5.254, 7.009, 22.761], [5.246, 9.123, 19.043], [5.255, 9.818, 22.706], [7.57, 1.829, 15.705], [1.314, 9.939, 14.918], [8.674, 8.482, 19.044], [5.354, 2.194, 16.596], [3.667, 3.411, 16.59], [10.482, 4.51, 18.689], [0.0, 4.608, 20.753], [10.498, 7.332, 20.948], [0.008, 9.86, 20.749], [10.371, 3.261, 17.055], [1.756, 9.815, 22.704], [3.351, 9.652, 14.847], [3.501, 4.609, 20.754], [3.451, 10.035, 18.632], [0.001, 2.083, 20.947], [8.464, 7.441, 17.062], [6.66, 1.216, 17.911], [3.502, 7.33, 20.95], [8.749, 4.568, 22.708], [6.63, 6.562, 17.17], [7.006, 7.328, 20.942], [2.157, 2.374, 17.394], [10.201, 5.106, 15.766], [1.828, 8.617, 19.076], [1.756, 1.756, 22.756], [3.504, 0.61, 22.331], [2.044, 7.443, 17.303], [8.747, 7.012, 22.768], [7.486, 9.19, 16.78], [8.799, 3.314, 19.09], [9.37, 6.843, 15.332], [3.508, 9.854, 20.75], [7.002, 5.862, 22.337], [8.75, 3.198, 21.235], [6.053, 3.818, 17.645], [4.49, 0.731, 15.28], [1.581, 0.591, 18.32], [9.062, 5.592, 17.735], [7.0, 0.613, 22.336], [8.751, 8.448, 21.233], [3.955, 1.344, 17.956], [1.749, 4.564, 22.709], [8.755, 9.821, 22.701], [1.048, 5.67, 17.335], [5.003, 5.461, 17.067], [1.751, 8.446, 21.232], [9.982, 0.573, 16.563], [8.904, 0.541, 18.857], [3.295, 9.104, 16.863], [5.249, 1.761, 22.763], [5.25, 3.2, 21.235], [5.254, 8.446, 21.234], [1.745, 7.007, 22.762], [7.002, 9.858, 20.752], [10.497, 5.86, 22.338], [7.083, 9.878, 18.6], [1.667, 3.38, 19.064], [1.752, 3.198, 21.233], [3.498, 5.86, 22.34], [9.861, 0.858, 13.882], [8.749, 1.761, 22.762], [7.003, 4.606, 20.754], [0.003, 9.817, 18.496], [8.093, 2.627, 13.078], [3.259, 3.02, 14.348], [7.72, 7.666, 11.579], [6.499, 4.071, 12.151], [9.609, 9.808, 9.602], [2.993, 9.765, 12.776], [1.477, 1.926, 15.461], [6.757, 6.269, 9.384], [3.607, 6.454, 18.0], [6.608, 10.044, 14.923], [0.313, 8.153, 14.015], [7.42, 4.75, 18.678], [4.202, 5.626, 15.3]]}, "structure_after_r2SCAN": {"cell_angstrom": [10.5, 10.5, 28.0], "elements": "Si O O O O Si Si O O O Si O Si O O Si Si O Si Si O O O O O O O Si O O Si O O O O O O O Si O Si Si O O Si O Si O O O O Si O O O O Si O O O Si O O Si O O Si O O Si Si Si O Hf Hf O O O O O O O O Hf O Hf O O O O O Hf O Hf O Hf O O O O O Hf Hf O O Hf Hf O O O O O Hf Hf O O O O Hf Hf O O O O Hf Hf O O O O Hf Hf O O Hf Hf O Hf Hf O O O Hf O Na Na Na Na O O Li O Na Na Li O", "tags": "000001011011011100101010101100101100001101100101011011011110000110100100221222121111112221212121122121112212111222111122122112111222222112212211111111111111", "positions_angstrom": [[2.89, 8.423, 5.808], [7.888, 6.806, 6.156], [8.286, 2.009, 7.134], [9.665, 8.575, 5.66], [4.387, 8.602, 5.232], [9.118, 1.103, 12.562], [6.776, 9.222, 8.689], [4.201, 3.332, 9.903], [1.772, 4.679, 14.458], [8.072, 8.752, 7.825], [0.529, 7.419, 10.979], [2.69, 7.106, 14.912], [1.938, 3.24, 6.875], [7.291, 0.05, 9.483], [6.228, 3.114, 14.499], [9.187, 5.156, 9.903], [1.843, 8.073, 8.349], [3.144, 2.26, 6.395], [0.698, 0.428, 15.02], [1.388, 6.0, 6.349], [6.224, 1.984, 10.628], [4.971, 0.527, 5.642], [1.606, 6.955, 12.113], [1.742, 9.541, 5.45], [7.85, 5.401, 10.73], [8.966, 5.626, 8.344], [10.466, 6.011, 10.384], [7.787, 2.757, 14.541], [0.643, 9.047, 7.808], [0.4, 2.81, 6.57], [0.055, 2.279, 10.046], [2.182, 4.626, 6.112], [4.093, 7.55, 11.198], [8.904, 3.783, 15.014], [7.006, 9.18, 5.397], [5.868, 2.868, 6.087], [1.496, 6.551, 7.881], [10.315, 5.756, 6.052], [3.034, 6.37, 11.574], [6.536, 8.038, 9.702], [8.16, 8.385, 6.231], [6.659, 0.415, 10.951], [7.815, 0.151, 12.089], [10.125, 0.452, 6.18], [8.85, 5.644, 6.72], [9.646, 3.579, 9.807], [0.329, 9.528, 6.27], [1.628, 8.135, 9.919], [4.987, 1.571, 8.146], [9.938, 1.288, 11.159], [3.604, 5.487, 12.771], [9.874, 1.693, 7.152], [1.542, 2.733, 10.647], [5.38, 10.01, 11.246], [2.157, 7.042, 5.372], [5.248, 8.505, 13.479], [4.479, 8.906, 12.1], [2.718, 5.305, 10.356], [9.882, 8.384, 11.432], [5.635, 9.435, 7.562], [4.702, 1.822, 6.554], [6.578, 3.609, 8.448], [3.113, 8.473, 7.425], [3.099, 5.625, 14.351], [0.419, 7.953, 16.966], [1.97, 3.516, 8.46], [2.62, 3.756, 9.913], [10.328, 1.296, 8.636], [8.047, 4.34, 6.256], [5.517, 2.614, 9.288], [7.188, 3.207, 6.978], [5.518, 9.542, 5.949], [3.853, 1.657, 20.742], [0.352, 0.187, 22.135], [8.978, 1.581, 17.341], [7.348, 1.657, 20.746], [5.598, 4.144, 22.511], [5.604, 6.586, 22.562], [5.584, 8.731, 18.826], [5.604, 9.394, 22.508], [7.816, 1.456, 15.522], [1.584, 9.627, 14.748], [9.02, 8.075, 18.828], [5.666, 1.81, 16.496], [3.991, 3.051, 16.455], [10.824, 4.126, 18.508], [0.35, 4.185, 20.554], [10.847, 6.908, 20.749], [0.358, 9.436, 20.55], [10.732, 2.892, 16.876], [2.105, 9.391, 22.505], [3.616, 9.36, 14.684], [3.85, 4.186, 20.556], [3.79, 9.643, 18.458], [0.35, 1.66, 20.748], [8.772, 7.043, 16.857], [6.992, 0.815, 17.755], [3.851, 6.906, 20.752], [9.098, 4.144, 22.51], [6.962, 6.134, 16.838], [7.355, 6.904, 20.743], [2.468, 1.988, 17.223], [10.56, 4.728, 15.6], [2.175, 8.207, 18.868], [2.105, 1.333, 22.558], [3.853, 0.187, 22.133], [2.396, 7.065, 17.104], [9.097, 6.589, 22.569], [7.802, 8.802, 16.577], [9.149, 2.924, 18.892], [9.678, 6.428, 15.138], [3.857, 9.431, 20.551], [7.351, 5.438, 22.138], [9.099, 2.774, 21.037], [6.395, 3.432, 17.487], [4.774, 0.418, 15.102], [1.903, 0.195, 18.115], [9.427, 5.242, 17.576], [7.35, 0.189, 22.137], [9.1, 8.024, 21.034], [4.279, 0.958, 17.799], [2.098, 4.141, 22.51], [9.105, 9.397, 22.502], [1.406, 5.286, 17.137], [5.33, 5.035, 16.784], [2.1, 8.022, 21.034], [10.279, 0.244, 16.358], [9.245, 0.149, 18.657], [3.617, 8.764, 16.662], [5.598, 1.338, 22.564], [5.6, 2.777, 21.036], [5.604, 8.023, 21.035], [2.094, 6.583, 22.564], [7.351, 9.434, 20.553], [10.846, 5.437, 22.14], [7.426, 9.476, 18.41], [2.005, 2.984, 18.878], [2.102, 2.775, 21.034], [3.848, 5.436, 22.141], [10.103, 0.6, 13.722], [9.099, 1.337, 22.564], [7.352, 4.182, 20.555], [0.339, 9.413, 18.302], [8.312, 2.443, 12.972], [3.596, 2.667, 14.223], [7.744, 7.648, 11.689], [6.63, 4.122, 12.312], [9.657, 9.774, 9.669], [3.169, 9.628, 12.642], [1.79, 1.604, 15.249], [6.756, 6.275, 9.474], [3.987, 6.08, 17.72], [6.881, 9.739, 14.774], [0.545, 7.834, 14.055], [7.745, 4.355, 18.515], [4.479, 5.195, 15.013]]}, "run_times": ["melt and quench of 2 cells with the learned potential PET-MAD, 64 runs (156 atoms): 2,071 to 7,393 s each on 4 vCPUs (AMD EPYC, Intel Xeon).", "r²SCAN relaxation, 126 runs (156 atoms): 105 to 1,042 s each on 16 vCPUs (AMD EPYC, Intel Xeon).", "HSE06 single point, 4 runs (156 atoms): 309 to 415 s each on 16 vCPUs (AMD EPYC)."]}